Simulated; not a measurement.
{"formula": "CaMgPt2", "space_group": "Pmmm", "property": "relaxed structure and formation energy", "method": {"name": "r²SCAN", "program": "our DFT code", "known_error": "On alloys and other crystals with few anions or none in our tests, it missed measured formation enthalpies by 0.05 eV per atom and volumes by 1.5% on average. Its competing phases and elements may have used any of our builds. Put on one zero, their energies agreed within 0.13 meV per atom in nine of ten, but about one magnetic run in fifty ended in another state."}, "notes": ["A learned potential took the relaxation's first steps, and DFT finished it. No distortion of lower symmetry was looked for, except any that an order of spins or orbitals brings, so the crystal may be unstable against one.", "The values with spin–orbit coupling rest on a further run, with no atom moved. All the others leave it out. In our tests on six compounds, our DFT code and VASP differed by 0.01 eV per atom on average in the coupling's effect on the formation energy.", "The hull is built from a list of measured and predicted phases of these elements, in the same method. Most of those were relaxed by a learned potential and then loosely by DFT, which in a few left the potential's cell as it was.", "In our tests the cohesive energies of 22 transition metals missed by 0.4 eV per atom on average, and a compound carries its elements' errors in proportion.", "The states at the Fermi level are averaged over about 0.1 eV.", "The formation energy is relative to fcc Ca, hcp Mg and fcc Pt.", "Our list of phases has no other structure of this formula, so none was compared."], "structure": {"cell": {"a": 3.05, "b": 3.447, "c": 6.859}, "sites": [["Ca", "1a", 0, 0, 0], ["Mg", "1c", 0, 0, 0.5], ["Pt", "2t", 0.5, 0.5, 0.2831]], "relaxed_in": "r²SCAN", "before_relaxation": {"source": "a calculated one from the Alexandria database", "space_group": "Pmmm", "cell": {"a": 3.089, "b": 3.475, "c": 6.884}, "sites": [["Ca", "1a", 0, 0, 0], ["Mg", "1c", 0, 0, 0.5], ["Pt", "2t", 0.5, 0.5, 0.2823]]}}, "values": {"formation_energy_eV_per_atom": -0.863, "energy_above_hull_meV_per_atom": 93, "cohesive_energy_eV_per_atom": 4.65, "band_gap_eV": 0.0, "states_at_fermi_level_per_eV_per_atom": 0.24, "unenhanced_sommerfeld_coefficient_mJ_per_K2_per_mol_of_atoms": 0.57, "density_g_per_cm3": 10.47, "volume_Å3_per_atom": 18.03, "magnetic_order": "none", "formation_energy_with_spin_orbit_eV_per_atom": -0.812, "band_gap_with_spin_orbit_eV": 0.0, "states_at_fermi_level_with_spin_orbit_per_eV_per_atom": 0.26, "dimensions_of_bonding": 3, "is_polar": false, "nearest_neighbours_Å": {"Mg–Pt": 2.74, "Ca–Pt": 3.01}, "neighbours": {"Ca": "8 Pt at 3.01 Å, 4 Ca (2 at 3.05 and 2 at 3.45 Å) and 2 Mg at 3.43 Å", "Mg": "8 Pt at 2.74 Å, 2 Mg at 3.05 Å and 2 Ca at 3.43 Å", "Pt": "4 Mg at 2.74 Å, 3 Pt (1 at 2.98 and 2 at 3.05 Å) and 4 Ca at 3.01 Å"}, "lowest_mixture_of_other_formulas": [{"formula": "Ca2MgPt3", "space_group": "R-3m", "share_of_atoms": 0.75, "formation_energy_eV_per_atom": -0.971, "structure_is_from": "Alexandria"}, {"formula": "MgPt", "space_group": "P4/mmm", "share_of_atoms": 0.25, "formation_energy_eV_per_atom": -0.912, "structure_is_by_analogy": true}], "energy_above_that_mixture_meV_per_atom": 93}, "notes_on_the_results": {"notes": ["No lower state came from starting with parallel spins.", "Its electrons could fill whole bands, but these overlap the next by at least 1.71 eV."]}, "run_times": {"relaxation_and_ground_state": ["The learned potential PET-MAD, first guess at the structure, which DFT may not use (4 atoms): 14 s on 4 vCPUs (AMD EPYC).", "Our DFT code, r²SCAN single point, 4 runs (4 atoms): from 4 s (432 k-points, light settings) to 29 s (432 k-points, spin-polarised, light settings) on 4 vCPUs, summing to 58 s.", "Our DFT code, r²SCAN relaxation (4 atoms, 504 k-points, 5 steps): 17 s on 4 vCPUs (Intel Xeon).", "Our DFT code, r²SCAN relaxation (4 atoms, 2,912 k-points, 7 steps): 33 s on 16 vCPUs (Intel Xeon).", "Our DFT code, r²SCAN single point with band energies (4 atoms, 576 k-points, bands at 478 k-points): 17 s on 4 vCPUs (Intel Xeon).", "Our DFT code, r²SCAN single point with density of states (4 atoms, 2,000 k-points): 28 s on 4 vCPUs (AMD EPYC).", "Our DFT code, r²SCAN+SOC single point with density of states (4 atoms, 2,000 k-points): 40 s on 16 vCPUs (Intel Xeon).", "Together these used 28 vCPU-minutes."]}}